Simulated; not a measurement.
{"material": "amorphous Ge₃₄Se₆₆", "nominal_atomic_percent": {"Ge": 34.0, "Se": 66.0}, "how_its_cells_were_made": "A learned potential (a NEP) cooled 6 melts of about 100 atoms (starting temperature 1200 K) at 0.7 K/ps, under 0.3 GPa, and another, PET-MAD, annealed them. VASP, in r²SCAN+rVV10 without spin, then relaxed each glass's atoms and volume at 0 K. The melts were cooled under a load, which was chosen to bring six trial glasses near their measured densities. So fast a quench leaves more disorder than a real glass has, and the composition may really crystallise or unmix.", "cells": 6, "density": {"method": "The volume that VASP's r²SCAN+rVV10 gave after the learned potential's quench.", "known_error": "It was about 4% under the measured density in 32 chalcogenide glasses and films.", "g_per_cm3": 4.19}, "thermal_conductivity": {"method": "Calculated by the harmonic theory of Allen and Feldman, in r²SCAN+rVV10 without spin, by our plane-wave PAW DFT code. That relaxed each cell's atoms again at its volume, to 0.003 eV/Å, and found its force constants by perturbation theory, at 300 eV and Γ. They were interpolated to 4×4×4 wavevectors, with the long-ranged forces of the Born charges. A mode's diffusivity sums its couplings to the others by the heat flux, and we gave that sum's delta function a Gaussian's standard deviation of 0.4 to 0.42 meV, which is four spacings of the lower half of the modes. The modes have Bose–Einstein statistics, and the structure is frozen at every temperature. Anharmonicity, the long free paths of sound waves, any electrons' heat and a film's interfaces are left out.", "known_error": "It usually reads low, and it failed its check on changes. For about 35 chalcogenide glasses and films at room temperature, it gave a median of about 0.75 of the measured value, and 0.6 to 1.15 for eight in ten. Most bulk selenides read about 0.7, as did Ge₂Sb₂Te₅, the best-measured film, while one laboratory's films and two Te-rich glasses mostly read high. It followed the changes among bulk Ge–Ga–Se glasses, but among like tellurides it did worse than assuming none. Other temperatures are unchecked, and many such glasses soften or crystallise below 600 K.", "numerical_tests": "In tests on about ten chalcogenide cells, another k-point moved the value at 300 K by up to 4%, and the recommended 500 eV by about 1% at most. Leaving out the Born charges' forces lowered it by 2 to 6%. VASP's force constants, with our own sum, gave 7% more in one cell. Twice the atoms moved GeSe₂'s by −1 ± 3%.", "at_300_k_w_per_m_k": 0.161, "its_standard_error_over_the_cells": 0.004, "by_cell_at_300_k_w_per_m_k": {"1": 0.169, "2": 0.149, "3": 0.163, "4": 0.157, "5": 0.155, "6": 0.172}, "thermal_diffusivity_at_300_k_mm2_per_s": 0.125, "by_temperature_w_per_m_k": {"100 K": 0.14, "150 K": 0.151, "200 K": 0.156, "250 K": 0.159, "300 K": 0.161, "400 K": 0.162, "500 K": 0.163, "600 K": 0.164}}, "minimum_thermal_conductivity": {"method": "Cahill and Pohl's formula, for comparison, with the speeds of sound from Voigt's averages of VASP's r²SCAN+rVV10 elastic constants. For those a learned potential proposed how the ions follow a strain.", "known_error": "It reads high. For about 35 chalcogenides, the value at 300 K was a median 1.3 times the measured one, and 1.1 to 2.1 for eight in ten. Such cells' Young's moduli average about 14% under the measured ones, so the speeds are probably a little low.", "longitudinal_and_transverse_speeds_km_per_s": [2.26, 1.22], "at_300_k_w_per_m_k": 0.27, "at_high_temperature_w_per_m_k": 0.27}, "thermodynamics": {"method": "Our harmonic sums over the same r²SCAN+rVV10 modes of our DFT code, at constant volume.", "known_error": "They weren't checked against measurements. They leave out anharmonicity, expansion, the glass transition and the configurational entropy.", "heat_capacity_j_per_g_k": {"100 K": 0.216, "150 K": 0.262, "200 K": 0.285, "250 K": 0.298, "300 K": 0.306, "400 K": 0.314, "500 K": 0.318, "600 K": 0.32}, "vibrational_entropy_at_300_k_j_per_k_and_mole_of_atoms": 39.6, "zero_point_energy_mev_per_atom": 28.7}, "vibrations": {"method": "Our sums over the same harmonic r²SCAN+rVV10 modes and Allen–Feldman diffusivities of our DFT code, with the cells pooled. A participation ratio is 1 where all atoms share a mode's energy equally.", "known_error": "They weren't checked against measurements. In four cells of various glasses, VASP's wavenumbers agreed within about 5 cm⁻¹ (root mean square). So small a cell describes the lowest band poorly, and overstates a localised mode's participation ratio.", "columns": ["per cent of the modes", "their mean diffusivity in mm²/s", "per cent of the conductivity at 300 K", "their mean participation ratio at Γ", "per cent of the infrared intensity at Γ, by the Born charges of every cell"], "by_wavenumber_per_cm": {"0 to 20": [2.4, 0.499, 10.3, 0.34, 0.1], "20 to 40": [7.3, 0.315, 19.5, 0.46, 0.4], "40 to 60": [9.3, 0.232, 18.2, 0.45, 0.7], "60 to 80": [10.9, 0.178, 16.3, 0.47, 1.3], "80 to 100": [11.0, 0.141, 12.9, 0.45, 2.8], "100 to 120": [7.5, 0.103, 6.5, 0.42, 2.8], "120 to 140": [5.0, 0.074, 3.0, 0.33, 1.2], "140 to 160": [2.9, 0.035, 0.8, 0.21, 2.3], "160 to 180": [1.7, 0.009, 0.1, 0.08, 2.2], "180 to 200": [5.5, 0.025, 1.1, 0.16, 4.8], "200 to 220": [5.9, 0.022, 1.0, 0.15, 6.6], "220 to 240": [3.4, 0.014, 0.4, 0.11, 11.2], "240 to 260": [6.1, 0.055, 2.5, 0.21, 30.4], "260 to 280": [6.6, 0.06, 2.9, 0.22, 12.9], "280 to 300": [6.5, 0.047, 2.2, 0.21, 9.5], "300 to 320": [6.3, 0.046, 2.0, 0.19, 8.2], "320 to 340": [1.7, 0.019, 0.2, 0.09, 2.7]}}, "dielectric_response": {"method": "Perturbation theory in r²SCAN+rVV10 by our DFT code, on one shifted k-point, with the ions' part from the harmonic modes at Γ. One soft mode can dominate that part in a cell, so these are medians over every cell.", "known_error": "These weren't checked against measurements, and defect levels in a quenched cell's gap can inflate them. In 99 chalcogenide cells the electronic constant was a median 6% above that of a method in VASP, and the static one 9%. In cell 5, the program warned that the k-points may be too few for this response.", "electronic_dielectric_constant": 6.42, "static_dielectric_constant": 8.98, "mean_born_charges_e": {"Ge": 2.36, "Se": -1.22}}, "run_times": ["r²SCAN+rVV10 relaxation, perturbation theory with a field and Allen–Feldman sums in our DFT code, 6 runs (100 atoms): 970 to 1,270 s each on 16 vCPUs (AMD EPYC)."]}